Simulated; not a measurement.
{"formula": "SrCr2(SeO3)4", "space_group": "P2/m", "property": "magnetic ground state among collinear orders", "method": {"name": "r²SCAN+U (U = 1 eV on Cr)", "program": "dft", "known_error": "On oxides and halides with a U in our tests, it told rightly whether a magnet has a net moment or is an antiferromagnet in 158 of 184, missed measured ordered moments by 0.3 μB on average, and gave an order to 10 of 11 that really have none. Its competing phases and elements may have used any of our builds. Put on one zero, their energies agreed within 0.13 meV per atom in nine of ten, but about one magnetic run in fifty ended in another state."}, "notes": ["The moments are spins alone, and a site's is that within a sphere whose radius is about 0.4 of its atom's shortest bond.", "A label such as Cr1 counts that element's sites, in the structure's order.", "In our tests on oxides, the gap in r²SCAN with a U missed measured ones by 0.5 eV on average, and was about as often too wide as too narrow."], "caution": "Some of these results are doubtful; see the notes after them.", "values": {"magnetic_order": "antiferromagnetic", "kind_of_order_is_decided_in_this_method": true, "net_moment_μB_per_formula_unit": 0.0, "site_moments_μB": {"Cr1": [2.43, -2.43], "Cr2": [2.43, -2.43]}, "list_of_orders": [{"order": "the ground state's order (spins opposed in all of the Cr1–Cr1 pairs at 5.35 Å, half of the Cr1–Cr2 pairs at 5.61 Å, half at 5.72 Å, all of the Cr1–Cr1 pairs at 7.04 Å and all at 7.09 Å)", "energy_meV_per_magnetic_atom": -4.4}, {"order": "spins opposed in all of the Cr1–Cr1 pairs at 5.35 Å, half of the Cr1–Cr2 pairs at 5.61 Å, half at 5.72 Å, none of the Cr1–Cr1 pairs at 7.04 Å and all at 7.09 Å", "energy_meV_per_magnetic_atom": -4.4}, {"order": "spins opposed in all of the Cr1–Cr1 pairs at 5.35 Å, half of the Cr1–Cr2 pairs at 5.61 Å, half at 5.72 Å, none of the Cr1–Cr1 pairs at 7.04 Å and none at 7.09 Å", "energy_meV_per_magnetic_atom": -4.4}, {"order": "parallel spins", "energy_meV_per_magnetic_atom": 0}]}, "structure": {"cell": {"a": 7.035, "b": 5.348, "c": 7.095, "beta": 91.46}, "sites": [["Sr", "1a", 0, 0, 0], ["Cr", "1c", 0, 0, 0.5], ["Cr", "1e", 0.5, 0.5, 0], ["Se", "2m", 0.4139, 0, 0.7778], ["Se", "2n", 0.2095, 0.5, 0.3951], ["O", "2m", 0.2705, 0, 0.5836], ["O", "2n", 0.4002, 0.5, 0.2577], ["O", "4o", 0.0726, 0.2555, 0.3087], ["O", "4o", 0.3184, 0.236, 0.912]], "relaxed_in": "r²SCAN+U (U = 1 eV on Cr)", "starting_structure": "a guess, made by putting other elements into another crystal's structure, and relaxing or resizing it with learned potentials"}, "ground_state": {"method": "r²SCAN+U", "program": "dft", "energy_above_hull_meV_per_atom": 0}, "notes_on_the_results": {"notes": ["By their coarse meshes of k-points, the list's energies can be several meV off.", "Spins are opposed in all of the Cr1–Cr1 pairs at 5.35 Å and in all of the Cr2–Cr2 pairs at 5.35 Å. The spins form (1 1 −1) layers 1.8 Å apart, two up and two down.", "This is the lowest state found from 11 collinear starts. The list's distances and energies, per Cr, are from rougher runs with fewer k-points, on the structure relaxed from parallel spins. With the full k-points, and relaxed only where that promised a gain, this state lies 4.4 meV per Cr below parallel spins. Relaxing this order promised next to no gain, so its structure is the one to which the parallel start relaxed. In rougher runs, whose k-points may differ, another magnetic order lies only 1.8 meV per Cr above the one that is given, and has a gap in r²SCAN+U that is about 0.4 eV narrower. The list leaves out further states, from −4.4 up."]}}